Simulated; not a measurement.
{"formula": "PbAs2O6", "space_group": "P-31m", "property": "Seebeck coefficient against doping and temperature", "of": {"carriers": "electrons"}, "method": {"name": "Boltzmann equation at a constant relaxation time, on HSE06's bands with spin–orbit coupling, as our own script fitted them to its levels and r²SCAN's", "program": "The DFT code and BoltzTraP2 26.3.1", "known_error": "In our only tests with gaps over 1 eV in r²SCAN, on three oxides and TiCoSb, whose gaps reach 2.2 eV, it fell short of all 14 measured coefficients, typically by a third."}, "notes": ["BoltzTraP2 interpolated the bands from 194 k-points that symmetry leaves distinct, and misses further points near the edges by about 1 meV.", "Each mass is that of one parabolic band with as many electrons and the same conductivity or Seebeck coefficient.", "The values without an axis are for grains of all orientations side by side.", "While one sign of carrier conducts, the coefficient depends on how the relaxation time changes with energy, and not on its length. The second set of values has scattering in proportion to the density of states, which in doped crystals missed measurements by more, nearly always falling short, and sometimes had the wrong sign.", "The highest power factor is sought among the dopings of 10¹⁷ to 10²¹ per cm³ that give the coefficient the carriers' own sign, and leave the Fermi level within 0.5 eV of the gap.", "Doping only moves the Fermi level in the static crystal's bands, which is crude at 10²¹ per cm³. Phonon drag and polarons are left out, and whether the crystal can be so doped or so heated isn't calculated.", "The remaining notes are on the crystal's structure and ground state.", "The gap in r²SCAN is typically 20 to 30% too narrow, by our tests.", "With spin–orbit coupling a gap in r²SCAN is usually too narrow, so it needn't be nearer the real one than the gap without."], "caution": "Some of these results are doubtful; see the notes after them.", "structure": {"cell": {"a": 4.889, "c": 5.528}, "sites": [["Pb", "1a", 0, 0, 0], ["As", "2d", "1/3", "2/3", 0.5], ["O", "6k", 0.3841, 0, 0.3127]], "relaxed_in": "r²SCAN", "starting_structure": "a calculated one from the Materials Project"}, "values": {"net_doping_per_cm3": [1e+18, 1e+19, 1e+20, 1e+21], "seebeck_coefficient_microvolt_per_K": {"300 K": [-366, -179, -53, null], "600 K": [-456, -262, -100, null], "900 K": [-512, -316, -140, null]}, "seebeck_coefficient_with_scattering_by_density_of_states_microvolt_per_K": {"300 K": [-315, -136, -28, null], "600 K": [-404, -212, -59, null], "900 K": [-455, -260, -87, null]}, "seebeck_coefficient_by_axis_microvolt_per_K": {"a": {"300 K": [-366, -180, -53, null], "600 K": [-457, -263, -100, null], "900 K": [-512, -316, -140, null]}, "c": {"300 K": [-365, -178, -52, null], "600 K": [-456, -262, -100, null], "900 K": [-512, -316, -142, null]}}, "conductivity_over_relaxation_time_1e18_per_ohm_m_s": {"300 K": [0.074, 0.73, 6.5, null], "600 K": [0.07, 0.69, 6.3, null], "900 K": [0.065, 0.65, 6.0, null]}, "conductivity_over_relaxation_time_by_axis_1e18_per_ohm_m_s": {"a": {"300 K": [0.075, 0.74, 6.7, null], "600 K": [0.072, 0.71, 6.5, null], "900 K": [0.067, 0.67, 6.1, null]}, "c": {"300 K": [0.071, 0.7, 6.2, null], "600 K": [0.066, 0.66, 5.9, null], "900 K": [0.062, 0.61, 5.6, null]}}, "fermi_level_above_the_conduction_band_bottom_eV": {"300 K": [-0.04, 0.03, 0.19, null], "600 K": [-0.15, -0.02, 0.18, null], "900 K": [-0.27, -0.08, 0.16, null]}, "conductivity_mass_in_electron_masses": {"300 K": [0.38, 0.39, 0.43, null], "600 K": [0.4, 0.41, 0.45, null], "900 K": [0.43, 0.43, 0.47, null]}, "seebeck_mass_in_electron_masses": {"300 K": [0.37, 0.37, 0.38, null], "600 K": [0.38, 0.38, 0.39, null], "900 K": [0.38, 0.39, 0.4, null]}, "highest_power_factor_over_relaxation_time_1e10_W_per_m_K2_s": {"300 K": 2.5, "600 K": 6.6, "900 K": 12}, "doping_at_that_power_factor_per_cm3": {"300 K": 2e+19, "600 K": 5e+19, "900 K": 1e+20}, "seebeck_coefficient_at_that_power_factor_microvolt_per_K": {"300 K": -136, "600 K": -139, "900 K": -138}, "gap_of_these_bands_eV": 3.67}, "ground_state": {"method": "r²SCAN", "program": "dft", "energy_above_hull_meV_per_atom": 0, "magnetic_order": "none"}, "notes_on_the_results": {"notes": ["The bands are r²SCAN's, corrected by a fit to HSE06's own levels at 43 k-points. Near the edges the fit misses a point that is left out of it by about 2 meV, on average.", "The bands have a gap of 3.67 eV, against a gap of 2.86 eV in r²SCAN with spin–orbit coupling.", "Within 0.3 eV of their bottom, the conduction bands have minima at A (one valley). Valleys with a barrier of under 15 meV between them count as one.", "A null Seebeck coefficient at one doping is where the Fermi level would lie over 0.5 eV beyond the gap, which wasn't calculated."]}, "run_times": {"this_property": ["r²SCAN+SOC single point with band energies, 3 runs (9 atoms, 81 k-points): from 7 s (bands at 37 k-points) to 13 s (bands at 128 k-points) on 16 vCPUs (Intel Xeon), summing to 28 s.", "r²SCAN+SOC single point with band energies, 2 runs (9 atoms, 81 k-points): 14 s (bands at 14 k-points) and 15 s (bands at 13 k-points) on 4 vCPUs (Intel Xeon).", "Gaussian-process model of a hybrid's correction to the bands, 3 runs: 1 to 2 s each on 4 vCPUs (AMD EPYC), summing to 4 s.", "HSE06+SOC single point with band energies, 2 runs (9 atoms, 4×4×4 k-mesh, light settings): 1.8 min (bands at 12 k-points) and 1.9 min (bands at 18 k-points) on 16 vCPUs (Intel Xeon).", "BoltzTraP2, band interpolation and Boltzmann transport (9 atoms, 2 bands, 194 irreducible k-points): 6 s on 4 vCPUs (AMD EPYC).", "BoltzTraP2, band interpolation and search for valleys (9 atoms, 2 bands, 194 irreducible k-points): 3 s on 4 vCPUs (AMD EPYC).", "Together these used 70 vCPU-minutes."]}}